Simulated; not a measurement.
{"formula": "BaAgAlF6", "space_group": "P312", "property": "piezoelectric response", "method": {"name": "r²SCAN, from the Berry phases and stresses of strained cells, the Born charges and the vibrations at Γ, at 0 K", "program": "dft", "known_error": "In our tests of r²SCAN on three crystals like wurtzite, d₃₃ was 2 to 20% from the measured one, and a soft crystal's coefficients, or those whose electrons' and atoms' parts largely cancel, can be much further off."}, "notes": ["The remaining notes are on the crystal's structure and ground state.", "r²SCAN puts Cu's and Ag's filled d levels too high, so such a compound's gap is typically 1 to 2 eV too narrow, and can close."], "structure": {"cell": {"a": 5.731, "c": 5.139}, "sites": [["Ag", "1a", 0, 0, 0], ["Ba", "1d", "1/3", "2/3", 0.5], ["Al", "1e", "2/3", "1/3", 0], ["F", "6l", 0.4097, 0.0717, 0.7964]], "relaxed_in": "r²SCAN", "starting_structure": "a calculated one from the Alexandria database"}, "values": {"largest_longitudinal_e_C_per_m2": null, "largest_longitudinal_d_pC_per_N": null, "largest_shear_d_pC_per_N": null, "size_of_hydrostatic_d_pC_per_N": null, "largest_longitudinal_g_mV_m_per_N": null, "largest_thickness_coupling_k2_percent": null, "largest_shear_thickness_coupling_k2_percent": null, "largest_clamped_film_e31f_C_per_m2": null, "largest_harvesting_figure_GPa": null, "e_C_per_m2": null, "d_pC_per_N": null}, "ground_state": {"method": "r²SCAN", "program": "dft", "energy_above_hull_meV_per_atom": 62, "magnetic_order": "none"}, "notes_on_the_results": {"notes": ["No reliable coefficients were found. A vibration at Γ is imaginary, at 53i cm⁻¹, so in r²SCAN the crystal would distort, unless zero-point motion or heat holds it. The response to a strain is given only at a minimum. That vibration's kinetic energy is 67% F and 24% Ag. Moving the atoms along the vibration at 53i cm⁻¹ would lower the space group to P3."]}, "run_times": {"this_property": ["r²SCAN DFPT Γ-point phonons, permittivity and Born charges with their ground state (9 atoms, 80 k-points, further k-points of its own for the field's response): 26 s on 16 vCPUs (AMD EPYC)."]}}